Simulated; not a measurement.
{"formula": "Tl4CrSe4", "space_group": "C2/m", "property": "magnetocrystalline anisotropy and orbital moments", "method": {"name": "r²SCAN with spin–orbit coupling, in the projected form, by second variation, summed by tetrahedra", "program": "dft", "known_error": "On 20 ferromagnetic metals in our tests, given their measured structures and orders, it had the measured easy direction for 16 and the anisotropy constant within a factor of two for 10, but another order can reverse its sign. r²SCAN has no unique form for spins that can tilt. On 60 random magnets with small cells, in the DFT code but with smearing, older PAW data and coarser k-meshes, the spin–orbit part in its multicollinear form, which we trust less, differed from the projected form's by a median of 21%, and had the other sign for 6. In the projected form, second variation came within 10% of self-consistent runs for 56 of the 58 of those that had both."}, "notes": ["With so heavy an element, second variation can be a third off a self-consistent result.", "The anisotropy is for 0 K, and includes the dipolar energy. We haven't tested the orbital moments against measurements.", "An element's sites are numbered as they come in the structure.", "The remaining notes are on the crystal's structure and ground state.", "r²SCAN+rVV10 can give a metal moments that are too large, or that the real one lacks, and can choose the wrong order."], "values": {"anisotropy_constant_MJ_per_m3": 0.16, "anisotropy_energy_meV_per_magnetic_atom": 0.24, "easy_axis": "[0.11 0 1]", "hard_axis": "[1 0 0.52]", "direction_is_clear_of_the_k_point_error": true, "spin_magnetisation_T": 0.13, "orbital_moments_μB": {"spins along [0.11 0 1]": {"Tl1": 0.006, "Tl2": 0.002, "Cr": -0.011, "Se1": 0.012, "Se2": 0.007}, "spins along b": {"Tl1": 0.005, "Tl2": 0.003, "Cr": -0.022, "Se1": 0.002, "Se2": 0.006}}}, "structure": {"cell": {"a": 14.045, "b": 3.982, "c": 9.608, "beta": 118.94}, "sites": [["Tl", "4i", 0.1903, 0, 0.7682], ["Tl", "4i", 0.4193, 0, 0.5863], ["Cr", "2a", 0, 0, 0], ["Se", "4i", 0.1591, 0, 0.2797], ["Se", "4i", 0.4077, 0, 0.0656]], "relaxed_in": "r²SCAN+rVV10", "starting_structure": "a calculated one from the Alexandria database"}, "ground_state": {"method": "r²SCAN+rVV10", "program": "dft", "energy_above_hull_meV_per_atom": 47, "magnetic_order": "ferromagnetic"}, "notes_on_the_results": {"notes": ["Spin–orbit coupling is added to the collinear state by second variation. In r²SCAN the spin moments within atomic spheres are Cr 2.88, Se1 −0.09, Se2 −0.11 μB.", "The easiest direction is [0.11 0 1]. Spins along b cost 0.236 meV per magnetic atom more, and along [1 0 0.52], the hardest, 0.628. The barrier between the first two is K = 0.161 MJ/m³, to within about 0.047 from the k-points and how they are summed.", "In meV per magnetic atom, the energy along b less that along [0.11 0 1] is made of +0.259 from spin–orbit coupling in second variation with smearing, −0.002 from removing the smearing and −0.021 from the dipolar fields between the atoms (without a sample's shape). Half the change in each element's spin–orbit energy is Tl −0.178, Cr −0.004, Se +0.367. That splits what two elements cause together equally between them, and would add up to the first part if second order were exact.", "Orbital moments are means over a site's atoms, projected on orthogonalised (Löwdin) atomic orbitals, in second variation, and positive where parallel to the atom's spin.", "The anisotropy field 2|K|/M would be 3.17 T and the hardness 3.53, but no field, magnetic hardness or energy product is given as a value where μ₀M is under 0.2 T.", "The dipolar part is summed over the spin density of the run without spin–orbit coupling. It leaves out each atom's field on itself, taking an atom to be all the points that lie nearest to it. With touching spheres as the atoms, it would be −0.020 meV per magnetic atom, in place of −0.021.", "In its projected form, r²SCAN sees the spin density only along the direction that is being tested, so a tilt of the spins away from that direction has no exchange field.", "The finest k-mesh has 1,536 points. The directions' energies are summed on it by tetrahedra, which have no smearing but converge more slowly with the k-mesh. The density, the spin and orbital moments and the elements' shares have a Gaussian smearing of 0.1 eV. The PAW data and the cutoff, of 528 eV, are the defaults of the DFT code."]}, "run_times": {"this_property": ["r²SCAN single point (9 atoms, 192 k-points, spin-polarised): 14 s on 8 vCPUs (Intel Xeon).", "NumPy and SciPy, dipolar sum over the spin density: 3 s on 8 vCPUs (Intel Xeon).", "r²SCAN single point with force-theorem magnetic anisotropy, continued from the converged state (9 atoms, 192 k-points, 1,536-point k-mesh for the non-self-consistent bands, spin-polarised): 2.0 min on 8 vCPUs (Intel Xeon).", "Together these used 18 vCPU-minutes."]}}